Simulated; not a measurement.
{"formula": "TlCuCl2F", "space_group": "I4/mcm", "property": "refractive index and optical absorption", "method": {"name": "r²SCAN by independent particles, moved to HSE06's gap, without excitons, local fields, phonons or spin–orbit coupling", "program": "dft", "known_error": "We have no test on magnets, and in our tests on 54 other crystals with direct gaps over 1.2 eV, it missed the refractive index measured below the gap by 3% on average."}, "notes": ["The onsets share the error of HSE06's gap. In our tests on 44 magnetic insulators of 3d metals, HSE06 missed the measured gap, mostly an edge of absorption, by 0.7 eV on average, and was usually too wide.", "The remaining notes are on the crystal's structure and ground state.", "r²SCAN binds monovalent Cu in halides too weakly against divalent Cu and the metal, by 0.3 to 0.5 eV for each Cu atom in our tests against measurement. So it makes the real CuCl, CuBr and CuI unstable, and halides with less Cu too stable.", "r²SCAN can choose the wrong magnetic order, or give one to a crystal that really has none."], "caution": "Some of these results are doubtful; see the notes after them.", "values": {"refractive_index_at_long_wavelengths": 2.12, "electronic_permittivity": 4.5, "refractive_index_at_589_nm": 2.31, "refractive_index_at_589_nm_by_polarisation": {"across c": 2.26, "along c": 2.4}, "birefringence_at_long_wavelengths": 0.054, "birefringence_at_589_nm": 0.138, "abbe_number": null, "onset_of_direct_absorption_at_1_per_μm_eV": 2.68, "onset_above_band_gap_eV": 0.49, "onset_of_direct_absorption_at_10_per_μm_eV": 2.82, "direct_absorption_at_589_nm_per_μm": 0, "efficiency_of_an_ideal_solar_cell_0.5_μm_thick_by_direct_absorption_percent": 8.2}, "structure": {"cell": {"a": 7.415, "c": 7.683}, "sites": [["Tl", "4a", 0, 0, 0.25], ["Cu", "4d", 0, 0.5, 0], ["Cl", "8h", 0.2148, 0.7148, 0], ["F", "4b", 0, 0.5, 0.25]], "relaxed_in": "r²SCAN", "starting_structure": "a calculated one, made by putting other elements into a structure from the Materials Project or the Crystallography Open Database and relaxing it with the learned potential PET-OMat"}, "ground_state": {"method": "r²SCAN", "program": "dft", "energy_above_hull_meV_per_atom": 9, "magnetic_order": "antiferromagnetic"}, "notes_on_the_results": {"notes": ["Every transition is moved up by 1.32 eV, which makes the least direct gap 2.21 eV, as in HSE06. The band gap in HSE06 is 2.18 eV, and without phonons nothing is absorbed between the two.", "The transition across r²SCAN's least direct gap is forbidden or nearly so: its Kane energy 2|p|²/m is under 0.01 eV. The first transition at that point whose mean Kane energy is 1 eV or more lies 2.37 eV higher.", "Direct absorption that is under 1 per μm, but can still matter in a thick piece, begins at the least direct gap of 2.21 eV.", "The polarisations' onsets lie close together: their spread, from where one reaches 1 per μm to where all do, is 0.05 eV.", "Up to 9 eV, the mean ε₂, smoothed by 0.1 eV, has peaks of 7.3 at 3.2 eV, 0.92 at 4.6 eV, 1.1 at 5.3 eV and 5.6 at 7.7 eV.", "The mean index rises by 0.2814 from 656 to 486 nm, for an Abbe number of 4.7, which doesn't count, since the crystal absorbs at or near those wavelengths.", "Sunlight (AM1.5G) offers 10.9 mA/cm² above the band gap of 2.18 eV, of which a film 500 nm thick on a mirror, with no reflection at its front, absorbs 4.8. With only the radiative loss of a perfect absorber with that gap, a film's efficiency would be 8.2%. That is as uncertain as the absorption near the edge.", "The shift exceeds the gap that it corrects, so the strength of the absorption near the edge is uncertain. Where that absorption is strong, the index is uncertain too, even at long wavelengths. In a magnet one shift for all transitions is crude, and those within an ion's own shell, which colour many such crystals, are missing. If p, d or f levels of Tl form a band edge, spin–orbit coupling mixes them, which can brighten a weak or forbidden transition, though not one that parity forbids.", "The remaining notes are on the crystal's structure and ground state.", "Without a U, the gap in r²SCAN of a compound with moments on an open d shell can be several times too narrow."]}, "run_times": {"this_property": ["HSE06 single point with band energies (20 atoms, 3×3×3 k-mesh, bands at 6 k-points, spin-polarised): 84 s on 16 vCPUs (Intel Xeon).", "r²SCAN single point with independent-particle optics (20 atoms, 5×5×5 k-mesh, 186 bands, k·p interpolation between the k-points, spin-polarised): 99 s on 16 vCPUs (Intel Xeon).", "r²SCAN single point with independent-particle optics (20 atoms, 5×5×5 k-mesh, 1 k-point for the optics, 29 empty bands, spin-polarised): 32 s on 16 vCPUs (Intel Xeon).", "Together these used 57 vCPU-minutes."]}}